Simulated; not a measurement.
{"molecule": "GeMeCl3", "what": "The cross section and rate for the ionisation of trichloro(methyl)germane by electrons, with its polarisability, in the gas", "formula": "CH3Cl3Ge", "ligands": {"Me": "methyl"}, "about": "Each species is calculated as one molecule in vacuum, in its lowest form found. Molecules are chosen to fill series, and some have never been made.", "series": ["The ions of MMeCl3, in the gas", "The ions of GeCl3X, in the gas", "The ions of GeMeX3, in the gas", "The ions of GeMe₄₋ₙClₙ, in the gas", "The ions of GeMeClₙ, in the gas"], "method": {"structure": "The lowest form found of the neutral, a singlet, from starts that the learned potential OrbMol-v2 proposed. It was relaxed in ωB97X-D3(BJ), in PySCF.", "cross_section": "The binary-encounter-Bethe (BEB) model of Kim and Rudd (Phys. Rev. A 50, 3954), a formula with no fitted constant, on the binding and kinetic energies of Hartree–Fock orbitals from PySCF 2.15.1. Those are in def2-TZVP. The level with the largest share (95%) of the orbital that ωB97X-D3(BJ)'s ion lacks is moved to ωB97M-V's vertical ionisation energy, as is any that lies above that, and the others keep Hartree–Fock's energies, which are often too deep. The rates depend strongly on those levels, so they're rougher than the peak. It's the total over all the ions that a collision gives, but leaves out excitation followed by autoionisation. Orbitals of like energies are listed together. Atoms beyond Ne have that basis uncontracted, and SBKJC core potentials, after Huo and Kim (Chem. Phys. Lett. 319, 576). Ionisation from those cores is left out.", "on_G₀W₀'s_levels": "The same sum, on ωB97X-D3(BJ)'s orbitals in that basis, with their binding energies from PySCF's G₀W₀ (density-fitted, by analytic continuation), and with no level moved. Each estimates a band of the photoelectron spectrum, without spin–orbit coupling, though beyond about 20 eV a real band often breaks up into satellites. Levels that DFT puts deeper than 40 eV only keep DFT's energies, and are marked so. A level's make-up is Löwdin's, in the free atoms' orbitals.", "dipole_and_polarisability": "ωB97M-V without its VV10 term, in PySCF, with all electrons in x2c-TZVPPall and diffuse functions. The polarisability is the electronic part alone, from the dipole in small static fields."}, "checks_against_measurements": ["On 13 measured peak cross sections of main-group molecules (etchants, CO2 and halides of Si, Ga, Ge and Sn), BEB on Hartree–Fock's levels is off by a mean of 1.54 Å² (20.6%), and it misses the limits that were set beforehand (20% in values, 50% in their differences, and 85% of those with the right sign). Its mean signed error is -9.8%, and its largest is 3.71 Å². Its differences between related molecules are 38% off, and 10 of the 11 that are clearly not zero have the right sign. On those 13, BEB on G₀W₀'s levels is off by 22.7%, and misses the limits too. On 7 more (alcohols, oxides of nitrogen and C2H2), which are too few to judge, the two are off by 12.5% and 20.6%, or 16.1% and 19.5% with a rough value for SiMe4.", "The rates, and the cross sections away from the peak, aren't checked.", "On 240 measured photoelectron bands up to 20 eV, of 50 small closed-shell molecules with no metal (matched in order), G₀W₀ is off by a mean of 0.24 eV (1.6%) and at most 1.0 eV, which passes the limit of 3% that was set beforehand. On 58 measured first bands of closed shells, many with heavy atoms, G₀W₀ is off by a mean of 0.15 eV (1.3%) and at most 0.5 eV, which passes the limit of 3% that was set beforehand. Radicals' aren't checked.", "On 16 measured polarisabilities (of hydrides, halides, three metallocenes and OsO4), ωB97M-V is off by a mean of 0.31 Å³ (3.6%), which passes the limit of 6% that was set beforehand, as do its trends. It had no case like this one, so this counts as unchecked."], "vertical_ionisation_energy_eV": {"ωB97M-V": 11.46, "PBE0-D3(BJ)": 11.08, "r²SCAN-D4": 10.82, "B2GP-PLYP-D3(BJ)": 11.38, "CCSD(T)": 11.57}, "Hartree–Fock_orbitals_[binding_eV,kinetic_eV,electrons]": [[12.3, 26.2, 2, "moved to the ionisation energy"], [12.6, 24.3, 6], [13.3, 22.7, 4], [14.8, 21.9, 6], [16.6, 24.5, 4], [19.4, 18.0, 2], [26.8, 31.7, 2], [29.7, 14.7, 4], [30.9, 12.5, 2], [306.4, 435.9, 2]], "BEB_cross_section_Å²": {"12 eV": 0.0567, "15 eV": 1.29, "20 eV": 4.83, "30 eV": 9.75, "50 eV": 13.7, "70 eV": 14.5, "100 eV": 13.9, "200 eV": 10.8, "500 eV": 6.2, "1000 eV": 3.72}, "its_peak": {"eV": 71, "Å²": 14.5}, "BEB_rate_coefficient_for_Maxwellian_electrons_m³_per_s": {"kT = 2 eV": {"value": 1.8e-16, "with_the_methods'_highest_and_lowest_ionisation_energies": [1.7e-16, 2e-16]}, "kT = 3 eV": {"value": 2e-15, "with_the_methods'_highest_and_lowest_ionisation_energies": [2e-15, 2.1e-15]}, "kT = 5 eV": {"value": 1.6e-14, "with_the_methods'_highest_and_lowest_ionisation_energies": [1.6e-14, 1.7e-14]}, "kT = 10 eV": {"value": 9.4e-14, "with_the_methods'_highest_and_lowest_ionisation_energies": [9.4e-14, 9.7e-14]}}, "on_G₀W₀'s_levels": {"G₀W₀_levels_[binding_eV,kinetic_eV,electrons,make-up]": [[11.8, 25.7, 4, "84% Cl 3p"], [12.0, 24.4, 4, "99% Cl 3p"], [12.5, 22.8, 4, "99% Cl 3p"], [14.0, 22.4, 6, "61% Cl 3p"], [15.6, 24.4, 4, "50% C 2p, 29% H 1s"], [18.0, 18.4, 2, "39% Cl 3p, 27% Ge 4s"], [23.7, 32.2, 2, "49% C 2s, 33% H 1s"], [25.0, 14.9, 4, "87% Cl 3s"], [26.4, 12.3, 2, "72% Cl 3s"], [280.4, 435.5, 2, "99% C 1s", "DFT's"]], "BEB_cross_section_Å²": {"12 eV": 0.0485, "15 eV": 1.92, "20 eV": 5.93, "30 eV": 11.4, "50 eV": 15.5, "70 eV": 16.2, "100 eV": 15.4, "200 eV": 11.8, "500 eV": 6.73, "1000 eV": 4.02}, "its_peak": {"eV": 68, "Å²": 16.2}, "BEB_rate_coefficient_for_Maxwellian_electrons_m³_per_s": {"kT = 2 eV": 2.5e-16, "kT = 3 eV": 2.6e-15, "kT = 5 eV": 2e-14, "kT = 10 eV": 1.1e-13}, "agreement": "Its first level, at 11.73 eV, is 2% above ωB97M-V's vertical ionisation energy without its spin–orbit shift. Its peak is 12% above that on Hartree–Fock's levels, and its rate at kT = 3 eV is 31% above theirs."}, "in_ωB97M-V": {"dipole_moment_D": 2.66, "mean_polarisability_Å³": 12.5}, "atoms_in_ωB97X-D3(BJ)_Å": "Ge 0.000 0.000 0.000; C -0.622 1.450 1.097; H -1.287 1.058 1.867; H 0.232 1.939 1.564; H -1.161 2.165 0.475; Cl -1.614 -1.008 -0.952; Cl 1.065 -1.444 1.144; Cl 1.309 0.685 -1.531", "run_times": ["ωB97X-D3(BJ) relaxations of a neutral species, with its vibrations, and its single points in four functionals and with spin–orbit coupling, and its ions at that structure, its Hartree–Fock orbitals and its dipole in small fields, in PySCF (8 atoms): 562 s on 4 vCPUs (AMD EPYC).", "ωB97X-D3(BJ) single points of a neutral and its cation, with the neutral's Hartree–Fock orbitals and G0W0 levels, in PySCF (8 atoms): 111 s on 4 vCPUs (AMD EPYC)."]}